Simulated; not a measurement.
{"formula": "Na2USiO6", "space_group": "P4_2/m", "property": "electric field gradients and quadrupole couplings", "method": {"name": "r²SCAN", "program": "dft", "known_error": "In our tests on 74 crystals, 83 quadrupole couplings of various elements lay typically 10% from the measured ones, and within 25% four times in five, though small ones can be far off."}, "notes": ["The gradients are for atoms at rest. Vzz is the tensor's principal value of largest size. A coupling is the size of eQVzz/h, for the isotope's tabulated quadrupole moment Q (Stone, IAEA, INDC(NDS)-0833, 2021). A site's number counts its element's sites in the structure's order. The gradients are calculated with harder PAW data than usual, which can change the gradients at elements other than U by about a tenth.", "Spin–orbit coupling is left out, which can move the gradients at and beside U. In our tests it moved some heavy elements' by next to nothing, and Bi's in Bi₂Se₃ by over half.", "The remaining notes are on the crystal's structure and ground state.", "Where empty 5f levels set the gap, that in r²SCAN can be far narrower than a hybrid functional's, and we haven't tested it against measurement.", "With spin–orbit coupling a gap in r²SCAN is usually too narrow, so it needn't be nearer the real one than the gap without."], "structure": {"cell": {"a": 5.335, "c": 9.427}, "sites": [["Na", "2c", 0, 0.5, 0], ["Na", "2e", 0, 0, 0.25], ["U", "2d", 0, 0.5, 0.5], ["Si", "2f", 0.5, 0.5, 0.25], ["O", "4j", 0.1927, 0.1516, 0], ["O", "8k", 0.2828, 0.3546, 0.3424]], "relaxed_in": "r²SCAN", "starting_structure": "a guess, made by putting other elements into another crystal's structure, and relaxing or resizing it with learned potentials"}, "values": {"sites": {"Na1": {"Vzz_1e21_V_per_m2": -2.79, "asymmetry": 0.41, "isotope": "23Na", "quadrupole_coupling_size_MHz": 7.01, "highest_NQR_line_MHz": 3.6}, "Na2": {"Vzz_1e21_V_per_m2": 0.195, "asymmetry": 0.0, "isotope": "23Na", "quadrupole_coupling_size_MHz": 0.491, "highest_NQR_line_MHz": 0.246}, "U": {"Vzz_1e21_V_per_m2": 90.1, "asymmetry": 0.68, "Vzz_axis": "at right angles to c (towards a neighbouring O)"}, "Si": {"Vzz_1e21_V_per_m2": 1.29, "asymmetry": 0.0}, "O1": {"Vzz_1e21_V_per_m2": -1.52, "asymmetry": 0.45, "isotope": "17O", "quadrupole_coupling_size_MHz": 0.94, "highest_NQR_line_MHz": 0.272}, "O2": {"Vzz_1e21_V_per_m2": 4.37, "asymmetry": 0.08, "isotope": "17O", "quadrupole_coupling_size_MHz": 2.7, "highest_NQR_line_MHz": 0.81}}}, "ground_state": {"method": "r²SCAN", "program": "dft", "energy_above_hull_meV_per_atom": 0, "magnetic_order": "none"}, "run_times": {"this_property": ["r²SCAN single point with electric field gradients (20 atoms, 150 k-points, 800 eV cutoff): 68 s on 4 vCPUs (Intel Xeon)."]}}